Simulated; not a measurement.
{"formula": "W3Te2Se4", "space_group": "P-6m2", "property": "point defect", "of": {"defect": "W vacancy", "site": ["W", "1a", 0, 0, 0]}, "method": {"name": "r²SCAN+rVV10 supercell at one k-point, searched from several starting structures in PBEsol, corrected for its size, and set against HSE06's band edges", "program": "VASP 6.6.1, with our DFT code for the band edges and the permittivity, and pydefect 0.10.1 for the correction"}, "notes": ["Charges from +2 to −4 were calculated, in a supercell of 81 atoms whose images lie 10.1 Å apart. There, at one mean-value k-point, away from Γ, VASP relaxed 39 defect structures with PBEsol, and then, with r²SCAN+rVV10, the best at each charge that the defect held. A relaxation stops, often at its first step in the second functional, once it is predicted to gain under 4 meV more in the first or 8 meV in the second, and that gain is counted. One that runs out of steps may have up to 50 meV left. The size correction (after Kumagai and Oba) uses a static permittivity of 6.0 to 16.1 by axis. Of two sites it is on the one that is lowest at a charge of −4, by 1.83 eV in PBEsol. Its other charges were started only there, and on another site its levels may differ.", "The remaining notes are on the crystal's structure and ground state.", "Without spin–orbit coupling, a narrow gap in r²SCAN+rVV10 of a compound of Sb, Te, Hg or Tl can be too wide as well as too narrow.", "With spin–orbit coupling a gap in r²SCAN+rVV10 is usually too narrow, so it needn't be nearer the real one than the gap without."], "caution": "Some of these results are doubtful; see the notes after them.", "structure": {"cell": {"a": 3.373, "c": 20.91}, "sites": [["W", "1a", 0, 0, 0], ["W", "2h", "1/3", "2/3", 0.3295], ["Te", "2h", "1/3", "2/3", 0.0893], ["Se", "2g", 0, 0, 0.251], ["Se", "2g", 0, 0, 0.4079]], "relaxed_in": "r²SCAN+rVV10", "starting_structure": "a calculated one from the Alexandria database"}, "values": {"host_band_gap_eV": 1.09, "stable_charges": [2, 1, 0, -1], "transition_levels": [{"charges": "+2/+1", "above_valence_band_eV": 0.1, "below_conduction_band_eV": 0.99}, {"charges": "+1/0", "above_valence_band_eV": 0.41, "below_conduction_band_eV": 0.68}, {"charges": "0/-1", "above_valence_band_eV": 0.75, "below_conduction_band_eV": 0.34}], "formation_energy_with_fermi_level_at_valence_band_top_eV": {"+2": 1.54, "+1": 1.64, "0": 2.05, "-1": 2.8, "-2": 3.94}, "formation_energy_with_fermi_level_in_mid_gap_eV": 2.05, "growth_for_these_energies": {"favours_the_defect": "most", "chemical_potentials_from_elements_at_0_K_eV": {"W": -0.34}, "in_equilibrium_with": ["the phases into which the crystal would decompose, in its place", "elemental Te", "solid WTe₂ from the Materials Project"]}, "opposite_growth": {"chemical_potentials_from_elements_at_0_K_eV": {"W": 0.0}, "in_equilibrium_with": ["the phases into which the crystal would decompose, in its place", "elemental W"], "adds_to_formation_energy_eV": 0.34}, "unpaired_electrons": {"+2": 0, "+1": 1, "0": null, "-1": null}, "capture_of_a_carrier": {"charge_before": 1, "captures": "electron", "zero_phonon_line_eV": 0.68, "relaxation_energy_eV": 0.02, "mean_phonon_energy_meV": null, "huang_rhys_factor": null, "classical_barrier_to_nonradiative_capture_eV": null, "emission_peak_if_radiative_eV": 0.66, "emission_width_at_300_K_eV": 0.08}}, "ground_state": {"method": "r²SCAN+rVV10", "program": "our DFT code", "energy_above_hull_meV_per_atom": 50, "magnetic_order": "none"}, "notes_on_the_results": {"notes": ["Aligned by the mean electrostatic potential, HSE06's valence-band top lies 0.15 eV below r²SCAN+rVV10's, and its conduction-band bottom 0.14 eV above r²SCAN+rVV10's, whose gap is 0.80 eV with the supercell's settings. These values leave out spin–orbit coupling, which narrows the ground state's gap by 0.24 eV. Unless it is said below, a deep level stays put while those edges move, so its depth changes by that edge's shift.", "At a charge of −1, with one unpaired electron and 72% of the atoms' spin on four Te and three W, its 6 nearest Te (at first 2.70 Å away) move by 0.1 to 0.3 Å inwards, and two Te have formed a bond of 3.15 Å. At a charge of 0, its 6 nearest Te (at first 2.70 Å away) move about 0.15 Å inwards, and two Te have formed a bond of 3.10 Å. At a charge of +1, with one unpaired electron and 47% of the atoms' spin on two W, its 6 nearest Te (at first 2.70 Å away) move about 0.15 Å inwards, and two Te have formed a bond of 3.11 Å. At a charge of +2, its 6 nearest Te (at first 2.70 Å away) move about 0.15 Å inwards, and two Te have formed a bond of 3.23 Å.", "These energies put the crystal 50 meV per atom above its competing phases of other formulas, so it is taken as level with them, which narrows the chemical potentials' range or fixes them.", "At a charge of +1 the defect can capture an electron from the conduction-band bottom, which frees 0.68 eV. The atoms then move, by 1.1 amu^½ Å in mass-weighted distance, and give 0.02 eV to phonons, so the emission peaks at 0.66 eV. They relax too little within the cell for the phonons' energy to be told from noise, but by a classical estimate the band is 0.08 eV wide at half its height at 300 K. As it came, that energy is 17 meV, for a Huang–Rhys factor of 1.4, which is only for information. The two states' parabolas cross 4.5 eV up, which is the classical barrier to capture without light. Any error in HSE06's gap passes into these energies. With so little relaxation the barrier can't be told from noise either. In our tests in GaN, this method's emission peaks were 0.15 to 0.9 eV too low.", "At a charge of −2 or above, the vacancy's holes can bond the anions around it in many ways. So further starting structures brought those anions together, or moved one towards the empty site. The most promising new structures, if any, were also relaxed in r²SCAN+rVV10, and count where it finds them clearly lower. A still lower one isn't ruled out. The spin isn't settled, since with two unpaired electrons the charge of 0 lies only about 0.08 eV higher than with none; and with three unpaired electrons the charge of −1 lies only about 0.12 eV higher than with one. That near the valence-band top, and at so high a charge, (+2/+1) may not lie in the gap at all, given the error of the correction for the cell's size. Not every starting structure settled in the search for a distortion that traps a hole at a charge of −2, so a lower state at a charge of −1 may have been missed.", "At a charge of −2, where it isn't stable, the last carriers may be the band's own, which only so small a cell holds near the defect. The level (+2/+1) lies inside r²SCAN's own valence band, and would leave the gap if it moved with that edge to HSE06's. Each charge's spin was chosen at a k-point that splits degenerate levels, and in PBEsol unless another came close there, so a higher one may be the true one."], "on_the_method": {"known_error": "This sort of defect wasn't checked systematically, but donors' levels deeper than 0.1 eV were 0.4 eV from measured ones on average, and anion vacancies' 0.6 eV; formation energies were 0.5 eV off for Schottky and Frenkel pairs, nearly all in halides, and a like calculation of neutral oxygen vacancies was 0.8 eV off."}}, "run_times": {"this_property": ["Our DFT code, r²SCAN single point, 2 runs (9 atoms): 12 s (98 k-points) and 16 s (242 k-points) on 4 vCPUs (AMD EPYC).", "Our DFT code, r²SCAN single point with band energies, 2 runs (9 atoms, 98 k-points): 12 s (bands at 6 k-points) and 16 s (bands at 39 k-points) on 4 vCPUs (AMD EPYC).", "Our DFT code, HSE06 single point with band energies (9 atoms, 128 k-points, bands at 3 k-points): 1.8 min on 16 vCPUs (AMD EPYC).", "Our DFT code, r²SCAN single point with band energies (9 atoms, 162 k-points, bands at 4 k-points): 12 s on 4 vCPUs (AMD EPYC).", "Our DFT code, r²SCAN DFPT Γ-point phonons, permittivity and Born charges with their ground state (9 atoms, 242 k-points, further k-points of its own for the field's response): 75 s on 16 vCPUs (AMD EPYC).", "pydefect, finite-size charge corrections, 38 runs: 2 to 4 s each on 4 vCPUs (AMD EPYC), summing to 1.8 min.", "Its runs, timed or not, include those on the perfect crystal, and any on an element, but not those behind its hull of competing phases."]}}